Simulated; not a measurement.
{"material": "amorphous Si₀.₆In₀.₄O₁.₈ on 4H-SiC", "family": "amorphous insulators on GaN and silicon carbide", "design": {"channel": "4H-SiC", "host": "Si", "guest": "In", "share": 0.4, "nitrogen": 0}, "what": "one cell of amorphous Si₀.₆In₀.₄O₁.₈", "formula": "In16O72Si24", "method": "Quenched from the melt with the learned potential PET-MAD, which also gave the vibrations, and relaxed with its cell in r²SCAN (our DFT code). The gap with vibrations is from one snapshot, so its difference from the gap at rest is noisy. A gap is at Γ. It passes over one filled level for every 20 anions, and up to as many empty ones that are spread over fewer than ten atoms. The optical permittivity is from r²SCAN in VASP.", "check_against_measurements": {"summary": "Barriers for holes were compared with 18 photoemission values from three groups, mostly of simple oxides on GaN. A change of insulator within one group's values was 0.63 eV off, against 1.03 eV for predicting no change, but among the metal oxides alone it was hardly better than predicting no change. Barriers for electrons failed the same check (1.6 eV off, no better than no change), and oxynitrides, the interface's own dipole and the other properties are unchecked.", "properties": {"barrier for holes": {"bar": "missed, with an error in a change of 0.63 eV, where 0.5 was allowed and predicting no change gives 1.03", "least_change_taken_as_resolved": "0.65 eV"}}, "failed": {"barrier for electrons": "an error in a change of 1.63 eV, against a bar of 0.50 and 1.60 for predicting no change"}}, "known_limit": "Against 12 measured cases on GaN and SiC, ten of this method's conduction edges were within about 0.8 eV, as often high as low. MgO's was about 3 eV too low, and that of an oxide of Al and Ti 1.5 eV too high. So a change in the barrier for electrons between insulators was no better than predicting none.", "caveats": ["By our own rule, a cell is partly crystallised if its cations' strongest Bragg peak is over half a perfect crystal's. Glassy ones have 0.15 to 0.4 of it, and some lie between.", "The hybrid's gaps of these glasses can miss those of real films by about 2 eV either way. Silica's is 9.9 eV against a measured 8.9 (Afanas'ev and Stesmans, 2000), and MgO's barriers on GaN are 2.3 eV for holes and 0.1 for electrons, against a measured 1.2 and 2.8 (Supardan and colleagues, 2019)."], "quench_ps": 14.1, "partly_crystallised": false, "density_g_cm3": 3.856, "optical_permittivity_zz": 2.782, "gap_ev": {"r2scan": 2.823, "hse06": 3.963, "dielectric_dependent_pbe0": 5.833, "dielectric_dependent_pbe0_with_vibrations": 5.705}, "cations": {"In": {"anions_around": 5.375, "median_bond_angstrom": 2.143}, "Si": {"anions_around": 4.0, "median_bond_angstrom": 1.625}}, "largest_force_left_ev_angstrom": 0.036, "structure_from_learned_potential": {"lattice_angstrom": [[11.69, 0.0, 0.0], [0.0, 11.69, 0.0], [0.0, 0.0, 11.69]], "sites_fractional": [["O", 0.2778, 0.2358, 0.3624], ["O", 0.9185, 0.9062, 0.2071], ["O", 0.5179, 0.4831, 0.7375], ["O", 0.1415, 0.3493, 0.2223], ["Si", 0.2824, 0.2266, 0.6861], ["Si", 0.9235, 0.2367, 0.0893], ["In", 0.7343, 0.4763, 0.358], ["Si", 0.7014, 0.3875, 0.072], ["O", 0.1306, 0.642, 0.1943], ["O", 0.6477, 0.4863, 0.5342], ["O", 0.4762, 0.1212, 0.9685], ["Si", 0.5674, 0.2763, 0.3473], ["O", 0.6078, 0.2843, 0.0609], ["O", 0.3051, 0.075, 0.2061], ["O", 0.0183, 0.9116, 0.9982], ["Si", 0.0676, 0.9589, 0.734], ["In", 0.6445, 0.8891, 0.1063], ["O", 0.5267, 0.6465, 0.2524], ["O", 0.1284, 0.7619, 0.3738], ["In", 0.0931, 0.073, 1.0], ["O", 0.9194, 0.1191, 0.0162], ["In", 0.9002, 0.9471, 0.5603], ["O", 0.4243, 0.9008, 0.5881], ["Si", 0.4699, 0.7606, 0.9182], ["O", 0.3946, 0.0505, 0.4173], ["O", 0.1935, 0.8608, 0.1758], ["Si", 0.9943, 0.6168, 0.1713], ["O", 0.759, 0.3292, 0.821], ["O", 0.3117, 0.5884, 0.7369], ["O", 0.6316, 0.0597, 0.1156], ["O", 0.7007, 0.2836, 0.3128], ["O", 0.056, 0.0644, 0.8266], ["O", 0.1782, 0.8807, 0.7457], ["In", 0.2411, 0.5304, 0.559], ["O", 0.0299, 0.8013, 0.5568], ["O", 0.5838, 0.7541, 0.0028], ["O", 0.4069, 0.5461, 0.4985], ["O", 0.5292, 0.4094, 0.3495], ["O", 0.7466, 0.6098, 0.6988], ["Si", 0.3621, 0.1368, 0.3107], ["Si", 0.7251, 0.2001, 0.7956], ["Si", 0.9856, 0.4014, 0.502], ["O", 0.337, 0.2064, 0.8139], ["Si", 0.3502, 0.1717, 0.9452], ["O", 0.4774, 0.7945, 0.7856], ["O", 0.3128, 0.1044, 0.6193], ["O", 0.779, 0.6291, 0.4668], ["O", 0.6926, 0.1296, 0.9143], ["Si", 0.6888, 0.6161, 0.5737], ["O", 0.9455, 0.2115, 0.2202], ["Si", 0.4107, 0.5286, 0.814], ["In", 0.6604, 0.1098, 0.5506], ["Si", 0.1956, 0.7498, 0.2507], ["O", 0.9338, 0.9026, 0.7414], ["O", 0.8041, 0.8827, 0.0083], ["O", 0.9956, 0.4924, 0.1093], ["O", 0.714, 0.8262, 0.2512], ["Si", 0.1573, 0.8083, 0.5032], ["In", 0.4937, 0.4031, 0.5642], ["O", 0.865, 0.8506, 0.4191], ["Si", 0.0981, 0.4002, 0.1025], ["Si", 0.8123, 0.9083, 0.3018], ["O", 0.6872, 0.4769, 0.1801], ["In", 0.3174, 0.7782, 0.7163], ["O", 0.2405, 0.4606, 0.3808], ["O", 0.0837, 0.315, 0.445], ["O", 0.0454, 0.2887, 0.0349], ["Si", 0.3368, 0.0012, 0.5319], ["O", 0.4736, 0.8641, 0.1862], ["O", 0.4832, 0.1966, 0.274], ["O", 0.2395, 0.7156, 0.565], ["Si", 0.5461, 0.8429, 0.5311], ["In", 0.8701, 0.9979, 0.886], ["O", 0.6258, 0.1846, 0.7031], ["O", 0.4118, 0.478, 0.1236], ["In", 0.689, 0.4817, 0.7962], ["O", 0.363, 0.8238, 0.9733], ["O", 0.3289, 0.7127, 0.2867], ["O", 0.3283, 0.2727, 0.0388], ["Si", 0.3336, 0.411, 0.028], ["In", 0.331, 0.939, 0.1012], ["Si", 0.1844, 0.3367, 0.352], ["In", 0.9483, 0.6813, 0.4437], ["In", 0.3973, 0.5229, 0.3172], ["In", 0.5599, 0.5862, 0.0851], ["O", 0.94, 0.3517, 0.6205], ["O", 0.8412, 0.1275, 0.7625], ["O", 0.4538, 0.6181, 0.9157], ["O", 0.6661, 0.4856, 0.9746], ["In", 0.8484, 0.1947, 0.3601], ["O", 0.2229, 0.9292, 0.4969], ["O", 0.8242, 0.3282, 0.0628], ["Si", 0.4629, 0.7678, 0.2826], ["O", 0.0475, 0.5294, 0.5161], ["O", 0.1511, 0.2555, 0.6973], ["O", 0.7722, 0.0361, 0.3298], ["O", 0.8422, 0.1222, 0.5297], ["In", 0.99, 0.1953, 0.6759], ["O", 0.2034, 0.4572, 0.0357], ["O", 0.942, 0.7134, 0.0859], ["O", 0.9214, 0.6087, 0.2869], ["O", 0.5594, 0.24, 0.4835], ["Si", 0.9242, 0.8511, 0.0799], ["O", 0.2636, 0.0657, 0.9785], ["O", 0.6456, 0.9368, 0.5467], ["Si", 0.6019, 0.1501, 0.0203], ["O", 0.4993, 0.8177, 0.4035], ["O", 0.3384, 0.3392, 0.622], ["O", 0.5936, 0.7198, 0.575], ["O", 0.0508, 0.0332, 0.6134], ["O", 0.8815, 0.3883, 0.4082], ["O", 0.373, 0.4257, 0.8965]]}, "structure_after_r2scan": {"lattice_angstrom": [[11.621, 0.052, -0.185], [0.052, 11.358, -0.038], [-0.185, -0.038, 11.953]], "sites_fractional": [["O", 0.2959, 0.2481, 0.366], ["O", 0.9194, 0.901, 0.2006], ["O", 0.5227, 0.4772, 0.7499], ["O", 0.1461, 0.3399, 0.2236], ["Si", 0.2857, 0.2233, 0.6958], ["Si", 0.9162, 0.2267, 0.0876], ["In", 0.7338, 0.4729, 0.3575], ["Si", 0.701, 0.3946, 0.0726], ["O", 0.1311, 0.6409, 0.202], ["O", 0.6497, 0.4775, 0.5368], ["O", 0.4723, 0.1049, 0.9884], ["Si", 0.5652, 0.2766, 0.3438], ["O", 0.6008, 0.2953, 0.0539], ["O", 0.295, 0.0817, 0.2078], ["O", 0.0159, 0.9069, 0.9953], ["Si", 0.0545, 0.947, 0.7295], ["In", 0.6453, 0.8997, 0.1076], ["O", 0.5244, 0.652, 0.2562], ["O", 0.1273, 0.7703, 0.3744], ["In", 0.0847, 0.0745, 0.9899], ["O", 0.9053, 0.1162, 0.0028], ["In", 0.8821, 0.9392, 0.5561], ["O", 0.4342, 0.9022, 0.5845], ["Si", 0.4605, 0.7673, 0.9251], ["O", 0.3916, 0.0468, 0.4146], ["O", 0.1858, 0.8656, 0.1779], ["Si", 0.9944, 0.6127, 0.1744], ["O", 0.7734, 0.3393, 0.8236], ["O", 0.3164, 0.5918, 0.7328], ["O", 0.6636, 0.0745, 0.1034], ["O", 0.7009, 0.2801, 0.3205], ["O", 0.0378, 0.0564, 0.8215], ["O", 0.1702, 0.874, 0.7479], ["In", 0.2484, 0.5237, 0.563], ["O", 0.0321, 0.7963, 0.5569], ["O", 0.5762, 0.7637, 0.0095], ["O", 0.4148, 0.5297, 0.5073], ["O", 0.5343, 0.414, 0.3319], ["O", 0.7544, 0.6103, 0.6975], ["Si", 0.3637, 0.137, 0.3099], ["Si", 0.7183, 0.216, 0.7902], ["Si", 0.9935, 0.3946, 0.4981], ["O", 0.3521, 0.1981, 0.8177], ["Si", 0.351, 0.1659, 0.948], ["O", 0.466, 0.8186, 0.8006], ["O", 0.3261, 0.1086, 0.6193], ["O", 0.782, 0.6224, 0.4694], ["O", 0.6657, 0.1451, 0.8951], ["Si", 0.6942, 0.6089, 0.5741], ["O", 0.9422, 0.1958, 0.2143], ["Si", 0.4113, 0.5285, 0.815], ["In", 0.6638, 0.1237, 0.5533], ["Si", 0.1936, 0.7556, 0.2558], ["O", 0.9204, 0.8895, 0.734], ["O", 0.8002, 0.8768, 0.0026], ["O", 0.9944, 0.4831, 0.1167], ["O", 0.7175, 0.8149, 0.2403], ["Si", 0.1573, 0.8098, 0.5036], ["In", 0.5029, 0.3873, 0.5868], ["O", 0.8699, 0.8428, 0.4109], ["Si", 0.0985, 0.3904, 0.106], ["Si", 0.8168, 0.8984, 0.2936], ["O", 0.6906, 0.4813, 0.1815], ["In", 0.3174, 0.782, 0.7128], ["O", 0.2379, 0.4736, 0.3771], ["O", 0.0957, 0.3108, 0.4431], ["O", 0.0439, 0.2745, 0.0399], ["Si", 0.3419, 0.0037, 0.531], ["O", 0.475, 0.8794, 0.1917], ["O", 0.4881, 0.1862, 0.2707], ["O", 0.247, 0.7155, 0.5596], ["Si", 0.5565, 0.8463, 0.5317], ["In", 0.8593, 0.9878, 0.8763], ["O", 0.6226, 0.2284, 0.6879], ["O", 0.4097, 0.4881, 0.1148], ["In", 0.6963, 0.4971, 0.8084], ["O", 0.3502, 0.8139, 0.987], ["O", 0.331, 0.7276, 0.2963], ["O", 0.3331, 0.2736, 0.035], ["Si", 0.3305, 0.4158, 0.0241], ["In", 0.3227, 0.9414, 0.1043], ["Si", 0.1914, 0.3413, 0.3514], ["In", 0.953, 0.6735, 0.4421], ["In", 0.4009, 0.5311, 0.331], ["In", 0.5571, 0.5935, 0.0916], ["O", 0.9493, 0.3474, 0.614], ["O", 0.8207, 0.1231, 0.7533], ["O", 0.4585, 0.622, 0.9105], ["O", 0.6706, 0.4989, 0.9795], ["In", 0.8519, 0.1872, 0.3545], ["O", 0.2225, 0.9347, 0.5064], ["O", 0.821, 0.3271, 0.0648], ["Si", 0.4669, 0.7799, 0.2856], ["O", 0.0538, 0.5257, 0.5157], ["O", 0.1527, 0.2375, 0.7132], ["O", 0.7724, 0.0277, 0.324], ["O", 0.8396, 0.1234, 0.5239], ["In", 0.9853, 0.189, 0.6794], ["O", 0.1968, 0.4523, 0.0376], ["O", 0.9417, 0.7053, 0.083], ["O", 0.9207, 0.6082, 0.2852], ["O", 0.5494, 0.2407, 0.4762], ["Si", 0.9229, 0.8468, 0.0744], ["O", 0.2566, 0.0645, 0.9753], ["O", 0.6594, 0.9413, 0.5566], ["Si", 0.6013, 0.1571, 0.0143], ["O", 0.517, 0.8285, 0.4024], ["O", 0.3338, 0.3437, 0.6367], ["O", 0.5986, 0.7181, 0.5752], ["O", 0.0371, 0.0242, 0.6127], ["O", 0.8886, 0.3828, 0.4036], ["O", 0.3582, 0.4309, 0.8933]]}, "run_times": ["r²SCAN and HSE06 on the channel's crystal in our DFT code (8 atoms): 8 s on 16 vCPUs (Intel Xeon).", "melt, quench and vibrations of the glass with PET-MAD, 6 runs (112 atoms): 920 to 2,417 s each on 4 vCPUs (AMD EPYC, Intel Xeon).", "r²SCAN relaxation of the glass in our DFT code, 6 runs (112 atoms): 175 to 340 s each on 16 vCPUs (AMD EPYC, Intel Xeon).", "levels of the glass in our DFT code, once with HSE06 and twice with dielectric-dependent PBE0, 6 runs (112 atoms): 229 to 602 s each on 16 vCPUs (AMD EPYC, Intel Xeon).", "melt and quench of the insulator on the channel with PET-MAD, 10 runs (292 atoms): 1,297 to 2,616 s each on 16 vCPUs (AMD EPYC).", "r²SCAN relaxation of the stack in our DFT code, 10 runs (388 atoms): 229 to 1,146 s each on 16 vCPUs (AMD EPYC, Intel Xeon)."]}